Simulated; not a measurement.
{"material": "amorphous Si₆Se₉₄", "family": "infrared chalcogenide glasses", "design": {"base": "Se", "second": "Si", "second_percent": 6, "third": null, "third_percent": 0, "fourth": null, "fourth_percent": 0}, "nominal_atomic_percent": {"Se": 94.0, "Si": 6.0}, "method": "One cell of this glass, which learned potentials quenched from the melt and DFT then relaxed. One cell's values scatter about the glass's. The melts were cooled under a load, which was chosen to bring six trial glasses near their measured densities. So fast a quench leaves more disorder than a real glass has, and the composition may really crystallise or unmix. VASP then calculated the cells in r²SCAN+rVV10 at one k-point, without spin. A learned potential proposes how the ions follow a strain or a field, and directions in which it slides are pinned. That can leave one cell's modulus a fifth too high. The moduli are Voigt's averages, an upper bound. Neighbours are counted within 0.4 Å of the sum of their covalent radii but not across four-membered rings, and their means are over the atoms. The mean bond length averages each kind of bond's median. The formation energy is from the elements' crystals and molecules, with no correction. The electrons' responses are plain r²SCAN's. The spectrum is of independent electrons on a finer mesh, with the empty bands raised by HSE06's shift. Tauc's line is fitted where α is 100,000 to 400,000 per cm. The index is at 1550 nm, from that spectrum alone. The index leaves out the defects' absorption, below the Tauc gap or under 0.25 eV in r²SCAN. A nearly gapless cell's index can be a fifth from the others'.", "check_against_measurements": {"summary": "Against measurements on chalcogenide films and glasses, this method's mean error, and its root-mean-square error in a change, were: density 3% low and 4% (32 cases, and 1 with no value); Young's modulus 14% low and 20% (32 cases); index 7% high and 11% (18 cases); dielectric constant κ 4% high and 24% (8 cases, and 2 with no value); Tauc gap 22% low and 29% (27 cases). Over amorphous materials of all sorts, they were 1% high and 2% for 50 bond lengths, and 1% high and 13% for 53 coordination numbers. Between like materials the Tauc gap did no better than predicting no change. There were too few cases to judge dielectric constant κ. No formation energy or thermal conductivity was compared.", "properties": {"density": {"bar": "met", "least_change_taken_as_resolved": "10%"}, "Young's modulus": {"bar": "missed, with an error in a change of 20%, against a bar of 13% and 44% for predicting no change", "least_change_taken_as_resolved": "22%"}, "refractive index": {"bar": "missed, with an error in a change of 11%, against a bar of 3.5% and 22% for predicting no change", "least_change_taken_as_resolved": "13%"}, "mean bond length": {"bar": "missed, with an error in a change of 2.7% among films, against a bar of 2% and 22% for predicting no change", "least_change_taken_as_resolved": "4%"}, "mean coordination number": {"bar": "missed, with an error in a change of 13% (15% among films), against a bar of 10% and 69% for predicting no change", "least_change_taken_as_resolved": "17%"}}, "failed": {"Tauc gap, between like materials": "an error in a change of 29%, against a bar of 9% and 24% for predicting no change"}}, "atoms_in_the_cell": {"Se": 94, "Si": 6}, "density_g_per_cm3": 3.987, "youngs_modulus_gpa": 10.937, "mean_coordination": 2.12, "mean_bond_length_angstrom": 2.339, "formation_energy_ev_per_atom": 0.006, "bulk_modulus_gpa": 8.189, "shear_modulus_gpa": 4.281, "failures": [], "structure_from_the_learned_potential": {"cubic_cell_side_angstrom": 14.542, "positions_angstrom": {"Se": [[12.317, 5.313, 7.08], [8.675, 4.55, 7.46], [8.254, 10.31, 14.297], [12.969, 11.793, 4.97], [14.377, 0.192, 6.461], [8.671, 3.31, 14.113], [8.864, 12.444, 13.586], [3.401, 12.508, 8.88], [5.922, 11.613, 3.334], [3.294, 5.496, 6.654], [10.343, 2.787, 2.153], [12.551, 2.033, 10.272], [9.155, 7.866, 8.347], [1.607, 4.614, 14.09], [0.956, 0.366, 2.966], [0.692, 2.503, 13.581], [10.311, 7.651, 13.95], [12.29, 14.246, 12.916], [1.637, 2.401, 1.97], [9.422, 12.411, 6.368], [5.318, 2.32, 12.415], [7.107, 8.628, 9.202], [13.239, 5.163, 11.079], [12.096, 0.504, 6.922], [6.243, 4.732, 4.424], [2.978, 7.307, 2.593], [3.545, 13.907, 10.762], [5.995, 7.956, 5.676], [12.837, 5.272, 4.791], [8.34, 1.395, 10.351], [3.787, 3.137, 6.775], [3.932, 5.045, 10.168], [5.708, 12.532, 1.169], [11.029, 2.19, 4.373], [2.435, 2.106, 8.372], [11.216, 1.731, 12.137], [10.272, 9.995, 3.02], [8.482, 6.585, 12.959], [2.153, 3.827, 3.848], [11.981, 10.908, 11.246], [7.516, 4.158, 1.406], [8.335, 0.925, 14.339], [4.888, 1.342, 4.573], [2.551, 13.347, 2.304], [11.913, 14.507, 9.162], [8.882, 13.666, 10.281], [1.191, 5.847, 3.197], [4.794, 13.015, 7.057], [6.064, 0.746, 2.668], [13.912, 7.003, 12.385], [13.901, 10.732, 1.794], [10.867, 6.515, 1.388], [4.35, 2.866, 0.024], [7.088, 10.89, 8.562], [13.584, 11.201, 12.914], [1.312, 0.273, 10.815], [2.238, 8.742, 6.002], [2.248, 8.41, 9.72], [12.988, 9.318, 9.843], [7.387, 12.634, 11.735], [1.694, 9.081, 13.915], [14.281, 10.674, 8.375], [12.204, 10.508, 0.215], [3.604, 9.191, 7.899], [7.815, 10.706, 6.312], [2.746, 11.223, 13.566], [3.262, 7.569, 0.265], [9.472, 6.582, 4.683], [5.798, 4.336, 11.447], [14.141, 6.556, 7.916], [2.373, 10.676, 4.688], [7.365, 7.89, 2.198], [8.259, 2.27, 6.826], [10.939, 13.535, 1.828], [1.614, 2.497, 11.363], [3.523, 14.097, 5.354], [6.561, 5.157, 8.257], [0.293, 2.305, 7.478], [13.201, 3.029, 4.307], [4.125, 10.107, 3.192], [3.685, 7.268, 11.108], [6.87, 1.566, 8.528], [12.728, 14.536, 0.604], [9.516, 5.397, 11.202], [1.609, 12.932, 0.063], [10.546, 7.203, 10.097], [10.798, 11.699, 8.132], [13.836, 8.698, 2.998], [11.89, 8.686, 6.206], [5.456, 4.836, 0.528], [0.406, 5.014, 9.489], [14.238, 5.959, 14.446], [5.911, 10.645, 14.354], [8.171, 14.474, 3.499]], "Si": [[9.471, 0.715, 1.782], [12.511, 10.75, 6.937], [9.587, 7.798, 2.771], [7.252, 6.773, 4.191], [5.53, 5.823, 6.32], [12.229, 9.743, 4.221]]}}, "structure_relaxed_by_dft": {"cubic_cell_side_angstrom": 14.677, "positions_angstrom": {"Se": [[12.343, 5.386, 7.082], [8.511, 4.495, 7.605], [8.348, 10.376, 14.304], [12.987, 12.115, 4.768], [0.197, 0.052, 6.657], [8.84, 3.239, 14.454], [8.732, 12.575, 13.636], [3.697, 12.72, 9.117], [5.688, 11.307, 3.533], [3.235, 5.669, 6.512], [10.344, 2.528, 2.357], [12.971, 1.762, 10.571], [9.548, 7.843, 8.588], [1.711, 4.921, 14.04], [0.723, 0.404, 2.692], [0.977, 2.741, 13.529], [10.657, 7.577, 14.508], [12.369, 14.159, 13.174], [1.773, 2.334, 1.775], [9.539, 12.626, 6.358], [5.617, 2.984, 12.331], [7.338, 8.591, 8.908], [13.399, 5.067, 10.899], [12.612, 0.45, 7.127], [6.378, 4.924, 4.475], [2.668, 7.318, 2.878], [3.814, 14.223, 10.923], [5.84, 8.208, 5.462], [12.63, 5.006, 4.794], [8.523, 1.305, 10.473], [3.872, 3.343, 6.503], [3.841, 5.566, 10.314], [5.63, 12.178, 1.376], [11.15, 1.697, 4.474], [2.845, 2.261, 8.289], [11.421, 1.507, 12.281], [10.469, 10.06, 2.93], [8.881, 6.443, 13.463], [2.092, 3.744, 3.671], [12.158, 10.881, 11.036], [7.621, 4.038, 1.606], [8.246, 0.925, 14.508], [4.568, 1.128, 4.551], [2.202, 13.343, 2.327], [12.276, 14.478, 9.326], [8.93, 13.688, 10.215], [0.958, 5.727, 3.098], [4.917, 13.195, 7.17], [5.789, 0.542, 2.681], [13.877, 7.005, 12.149], [13.761, 11.22, 1.51], [11.176, 6.433, 1.83], [4.528, 3.253, 14.466], [7.352, 10.89, 8.527], [13.725, 10.956, 12.793], [1.58, 0.385, 11.002], [2.545, 8.707, 6.596], [2.092, 8.786, 10.094], [13.269, 9.488, 9.519], [7.395, 12.706, 11.663], [1.577, 9.13, 14.282], [14.508, 11.065, 8.206], [12.198, 10.538, 14.605], [3.786, 9.343, 8.483], [8.0, 10.882, 6.226], [2.761, 11.189, 13.837], [3.212, 7.742, 0.618], [9.471, 7.004, 5.082], [5.833, 5.104, 11.514], [14.281, 6.549, 7.739], [2.254, 10.739, 5.393], [7.675, 7.876, 2.175], [7.821, 2.326, 7.008], [10.688, 13.431, 1.782], [1.836, 2.685, 11.285], [3.434, 13.928, 5.456], [6.459, 5.459, 8.22], [0.602, 2.203, 7.671], [13.227, 2.765, 4.432], [3.469, 10.371, 3.445], [3.148, 7.431, 11.639], [6.751, 1.658, 8.974], [12.611, 14.427, 0.772], [9.986, 5.574, 11.584], [1.717, 13.082, 14.602], [10.625, 7.65, 10.641], [11.0, 11.815, 8.009], [14.191, 9.228, 2.702], [12.391, 8.868, 6.02], [5.71, 5.044, 0.652], [0.484, 5.046, 9.353], [14.352, 6.087, 14.262], [5.993, 10.427, 14.541], [7.918, 14.428, 3.488]], "Si": [[9.305, 0.559, 1.84], [12.743, 11.008, 6.749], [9.816, 7.857, 2.999], [7.345, 6.989, 4.252], [5.471, 6.084, 6.232], [12.503, 9.992, 4.031]]}}, "run_times": ["melt and quench on a learned NEP in LAMMPS, and an anneal on PET-MAD-S 1.6, 6 runs (100 atoms): 1,078 to 1,423 s each on 4 vCPUs (AMD EPYC).", "r²SCAN+rVV10 relaxation in VASP, 6 runs (100 atoms): 610 to 7,046 s each on 16 vCPUs (AMD EPYC).", "r²SCAN response to a field in VASP, 4 runs (100 atoms): 952 to 2,304 s each on 16 vCPUs (Intel Xeon).", "r²SCAN+rVV10 force constants in VASP, 4 runs (100 atoms): 396 to 721 s each on 16 vCPUs (AMD EPYC, Intel Xeon).", "r²SCAN+rVV10 elastic constants in VASP, 6 runs (100 atoms): 612 to 1,822 s each on 16 vCPUs (AMD EPYC, Intel Xeon).", "HSE06 levels in VASP, 4 runs (100 atoms): 154 to 221 s each on 16 vCPUs (AMD EPYC, Intel Xeon).", "r²SCAN optical spectrum in VASP, 4 runs (100 atoms): 415 to 696 s each on 16 vCPUs (AMD EPYC, Intel Xeon)."]}